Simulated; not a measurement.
{"formula": "La2Cu2Au3", "space_group": "Cmcm", "property": "Mössbauer parameters", "of": {"nucleus": "197Au"}, "method": {"name": "r²SCAN", "program": "dft", "known_error": "Those of linear gold(I) were 11 to 38% too small, and those of square-planar gold(III) up to 1.9 mm/s off, most of all where the measured one is near zero."}, "notes": ["Spin–orbit coupling is left out, which can move the gradients at and beside Au. In our tests it moved some heavy elements' by next to nothing, and Bi's in Bi₂Se₃ by over half.", "Where the asymmetry is near 1, the signs and Vzz's axis say little.", "The line was fitted to shifts from −1.47 to +2.45 mm/s, so one outside that range may be further off."], "structure": {"cell": {"a": 4.199, "b": 19.538, "c": 7.434}, "sites": [["La", "4c", 0, 0.062, 0.25], ["La", "4c", 0, 0.8354, 0.25], ["Cu", "8f", 0, 0.3056, 0.5537], ["Au", "4c", 0, 0.2203, 0.25], ["Au", "8f", 0, 0.4336, 0.0601]], "relaxed_in": "r²SCAN", "starting_structure": "a calculated one from the Alexandria database"}, "values": {"sites": {"Au1": {"isomer_shift_mm_per_s": null, "quadrupole_splitting_mm_per_s": 3.5, "Vzz_1e21_V_per_m2": 31.8, "asymmetry": 0.48, "Vzz_axis": "along b"}, "Au2": {"isomer_shift_mm_per_s": null, "quadrupole_splitting_mm_per_s": 3.29, "Vzz_1e21_V_per_m2": 27.3, "asymmetry": 0.94, "Vzz_axis": "along a"}}}, "ground_state": {"method": "r²SCAN", "program": "dft", "energy_above_hull_meV_per_atom": 43, "magnetic_order": "none"}, "notes_on_the_results": {"notes": ["The parameters are for atoms at rest. Velocities are for the γ ray of 77.3 keV. The splitting has the sign of eQVzz, for the ground level's tabulated quadrupole moment Q of +547 mb (Stone, IAEA, INDC(NDS)-0833, 2021). A site's number counts its element's sites in the structure's order.", "At Au1 the isomer shift comes out as +5.64 mm/s.", "At Au2 the isomer shift comes out as +6.24 mm/s.", "By Löwdin's projections in the DFT code, Au1's d orbitals hold 9.66 electrons, and dxy + dx²−y² − (dxz + dyz)/2 − dz² is +0.03, with z along the axis of Vzz; Au2's d orbitals hold 9.63 electrons, and dxy + dx²−y² − (dxz + dyz)/2 − dz² is +0.01, with z along the axis of Vzz. These counts move charge from anions to cations, so they compare only between sites with like neighbours, and to about 0.03 electron. A positive imbalance makes Vzz more positive, but uneven p orbitals, which aren't counted, often outweigh it.", "The isomer shift is against a source in Pt, from the density at the nucleus by a straight line that is fitted to the measured shifts of 12 sites. It misses those by nearly a fifth of their range, so the shift isn't given as a value."]}, "run_times": {"this_property": ["r²SCAN single point with electric field gradients (14 atoms, 756 k-points): 2.2 min on 4 vCPUs (Intel Xeon).", "r²SCAN single point with electric field gradients on a coarser k-mesh as a check (14 atoms, 320 k-points): 48 s on 4 vCPUs (Intel Xeon).", "r²SCAN single point (14 atoms, 320 k-points): 26 s on 16 vCPUs (AMD EPYC).", "Together these used 19 vCPU-minutes."]}}